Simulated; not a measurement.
{"formula": "HoRh2", "space_group": "Fd-3m", "property": "optical response and colour of a metal", "method": {"name": "r²SCAN", "program": "our DFT code", "known_error": "In our tests on 21 metals, its reflectance near 633 nm missed the measured one by 4 percentage points in the median, but by 19 to 28 in copper, TiN and AuAl₂, and in an earlier test by 38 in VN."}, "notes": ["The spectrum is that of independent particles, without local fields or spin–orbit coupling. The free electrons' damping isn't calculated, but taken as 0.1 eV. The transitions between bands are smeared by 0.1 eV, and their lifetimes, which would smooth peaks and dips, are left out.", "A reflectance is a flat surface's at normal incidence, and the colour is that of its mirror reflection in daylight. They and ε are means over polarisations. The film is free-standing and has that mean ε, and the sunlight is AM1.5G. The sphere is far smaller than the wavelength, and a value for a range is a mean over photon energy.", "The 4f electrons of Ho are held in the core, so every transition from or to them is missing.", "The lowest plasmon is taken as the first energy at which ε₁ rises through zero with an ε₂ under 2, or under 5 if that zero is sharp. The strongest peak of energy loss can lie far higher. Over 8 eV ε₁ often grazes zero, so the plasmon can be many eV wide, and another zero could have counted. Its energy hasn't been tested against measurement.", "The remaining notes are on the crystal's structure and ground state.", "Ho is calculated as trivalent, with its 4f electrons held in the core, so their moment and levels are left out. Its PAW file is pslibrary's, regenerated with an added f projector that was set by agreement with VASP."], "values": {"unscreened_plasma_energy_of_free_electrons_eV": 3.74, "lowest_plasmon_eV": 10.14, "interband_onset_eV": null, "reflectance_percent": {"450 nm": 61, "550 nm": 61, "633 nm": 69, "650 nm": 69}, "permittivity_at_633_nm": {"ε1": -13, "ε2": 26}, "interband_ε2": {"0.5 eV": 81, "0.75 eV": 74, "1 eV": 61, "1.25 eV": 47, "1.5 eV": 49, "2 eV": 24, "3 eV": 15, "5 eV": 7.6}, "plasmonic_quality_−ε1/ε2_at_633_nm": 0.52, "colour_CIELAB": {"L*": 83, "a*": 4, "b*": 2, "C*": 5}, "sunlight_absorbed_by_an_opaque_piece_percent": 33, "daylight_through_a_10_nm_film_percent": 19, "absorption_of_a_small_sphere_in_water_um2_per_um3": {"400 to 700 nm": 13, "700 to 1350 nm": 3.0}, "mean_interband_ε2_from_800_to_2500_nm": 61}, "structure": {"origin_choice": 2, "cell": {"a": 7.461}, "sites": [["Ho", "8a", 0.125, 0.125, 0.125], ["Rh", "16d", 0.5, 0.5, 0.5]], "relaxed_in": "r²SCAN", "starting_structure": "a measured one from the Crystallography Open Database"}, "ground_state": {"method": "r²SCAN", "program": "our DFT code", "energy_above_hull_meV_per_atom": 0, "magnetic_order_without_4f_moments": "none"}, "notes_on_the_results": {"notes": ["The mean ε₁ first rises through zero at 0.56 eV, but with an ε₂ of 88 that is too damped to count as a plasmon. The lowest zero that is sharp, or has little loss, is the plasmon at 10.14 eV.", "The mean ε₂ of the transitions between bands is already over 1 at 0.3 eV, the lowest energy that is looked at, so no onset is given. A clear window, in which it stays under 1 just above the plasmon, is looked for only where the plasmon lies under 5 eV.", "The absorption of a small sphere of it in water has no strong, clear peak between 0.5 and 5 eV, but rises to 68 μm² per μm³ by 5 eV. The sphere's plasmon needs ε₁ near −3.5 and a small ε₂."]}, "run_times": {"this_property": ["Our DFT code, r²SCAN single point with independent-particle optics (6 atoms, 8×8×8 k-mesh, 62 empty bands): 63 s on 4 vCPUs (AMD EPYC)."]}}